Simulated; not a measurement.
{"formula": "CaHfPt", "space_group": "P4/nmm", "property": "plasma frequency and Fermi velocity", "method": {"name": "r²SCAN", "program": "The DFT code and BoltzTraP2 26.3.1", "known_error": "In our tests on 28 metals, its plasma frequencies missed the measured ones by 13% in the median and were mostly too high, most of all in the magnets Fe and FeSn, at 1.7 and 2.6 times the measured."}, "notes": ["BoltzTraP2 interpolated the bands from 144 irreducible k-points. The sums over the Fermi surface are at 300 K, without spin–orbit coupling. The plasma frequency is Drude's, unscreened. All electrons are taken to have one mean free path λ, which isn't calculated. Correlations that make electrons heavier are left out."], "structure": {"origin_choice": 2, "cell": {"a": 4.632, "c": 7.025}, "sites": [["Ca", "2c", 0.25, 0.25, 0.3726], ["Hf", "2a", 0.75, 0.25, 0], ["Pt", "2c", 0.25, 0.25, 0.8122]], "relaxed_in": "r²SCAN", "starting_structure": "a calculated one from the Alexandria database"}, "values": {"plasma_frequency_eV": 3.55, "rms_fermi_velocity_1e5_m_per_s": 4.03, "resistivity_times_mean_free_path_1e-16_ohm_m2": 17.3, "lowest_plasma_frequency_eV": 2.09, "highest_plasma_frequency_eV": 4.09, "resistivity_times_mean_free_path_along_best_axis_1e-16_ohm_m2": 13.1, "resistivity_times_mean_free_path_along_worst_axis_1e-16_ohm_m2": 48.7}, "ground_state": {"method": "r²SCAN", "program": "dft", "energy_above_hull_meV_per_atom": 8, "magnetic_order": "none"}, "notes_on_the_results": {"notes": ["The plasma frequency is 4.09 eV in the ab plane and 2.09 along c, with a root mean square of 3.55. On their own k-mesh, these sums have 0.75 states per eV and atom at the Fermi level.", "The resistivity times λ is 13.1 × 10⁻¹⁶ Ω m² in the ab plane and 48.7 along c, with a harmonic mean of 17.3."]}, "run_times": {"this_property": ["r²SCAN single point with band energies, 2 runs (6 atoms, 294 k-points): 15 s (bands at 60 k-points) and 18 s (bands at 144 k-points) on 4 vCPUs (AMD EPYC).", "r²SCAN single point with band energies (6 atoms, 294 k-points, bands at 320 k-points): 14 s on 16 vCPUs (AMD EPYC).", "BoltzTraP2, band interpolation and Boltzmann transport, 2 runs (6 atoms, 4 bands): 3 s (60 irreducible k-points) and 3 s (144 irreducible k-points) on 4 vCPUs (Intel Xeon).", "Together these used 6.3 vCPU-minutes."]}}